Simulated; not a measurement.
{"series": "A molecule breaks one of a surface atom's bonds (the etchant: H₂O₂; the proton's relay: none; the surface: Si₀.₅Ge₀.₅(100)-(2×1), with one H on each dimer atom; the site: 1; the atom's end groups: H; the atom's bonds to the solid: 3; the kind of bond: one to the solid)", "what_changes": "the bond", "about": "These values are gathered from the members' own records, and the series may have further members that aren't given here. A pair of members is compared in the methods that have both. The methods disagree on it if two put it in opposite orders, each by more than any stated margin, and it's otherwise too close to tell if one is within that margin. Signs are counted likewise. A percentage is null where the mean size is within the margin. Agreement between methods doesn't show that they're right.", "quantities": [{"quantity": "the reaction energy, in eV", "methods_and_checks": ["Plane-wave PAW DFT on slabs in the DFT code, with no zero-point terms. A learned potential proposed the structures, r²SCAN+rVV10 converged them, and any other method is a single point on those. Where 17 saddles from the same search were set against experiments, mostly for small molecules on silicon and metals, r²SCAN+rVV10's energy from the gas was off by 0.38 eV on average (70% of their mean size), and too low in 16. Against seven measured activation energies of eliminations from silanes, halodisilanes and germanes in the gas, r²SCAN+rVV10 with zero-point terms was off by 0.18 eV on average (8%), and missed our mark on the changes between like reactions (0.28 eV off, or about 100% of their mean size). On those molecules ωB97M-V (7%) and CCSD(T) (5%) met our marks. The highest step of one atom's removal didn't predict the measured activation energies of eight whole etches of Si and SiO₂, and missed our mark. Three of those, all by halogens or their atoms, had a stage for which no path to a stable product was found, and the other five were off by 0.8 eV on average (about 80%). RPBE has no dispersion term, so can put a state that dispersion binds, as it does a large adsorbed molecule, far too high. The methods' agreement is therefore also counted without it."], "members": [{"member": "to *Ge (a back bond)", "note": "Its own record lists a doubt. It's to the lowest product found, which is at another bond or site than the path. The path's own is -2.81 eV in r²SCAN+rVV10.", "r²SCAN+rVV10": -2.92, "HSE06-D3(BJ)": -2.71, "rev-vdW-DF2": -2.77, "RPBE": -2.17}, {"member": "to *SiH (a dimer bond)", "note": "Its own record lists a doubt. A search for the etchant's first reaction there has a record of its own.", "r²SCAN+rVV10": -4.71, "HSE06-D3(BJ)": -4.58, "rev-vdW-DF2": -4.44, "RPBE": -3.85, "ωB97M-V": -4.73}], "agreement": {"margin": 0.03, "all methods but RPBE": {"on_each_member's_sign": {"agree": 2, "disagree": 0}, "on_each_pair's_order": {"agree": 1, "disagree": 0}}, "all methods": {"on_each_member's_sign": {"agree": 2, "disagree": 0}, "on_each_pair's_order": {"agree": 1, "disagree": 0}}, "HSE06-D3(BJ) against r²SCAN+rVV10": {"on_each_member's_sign": {"agree": 2, "disagree": 0}, "on_each_pair's_order": {"agree": 1, "disagree": 0}, "mean_difference": 0.17, "mean_absolute_difference_as_percent_of_the_mean_size": 4.5, "mean_absolute_difference_in_changes_between_members_as_percent_of_their_mean_size": 4.5}, "rev-vdW-DF2 against r²SCAN+rVV10": {"on_each_member's_sign": {"agree": 2, "disagree": 0}, "on_each_pair's_order": {"agree": 1, "disagree": 0}, "mean_difference": 0.21, "mean_absolute_difference_as_percent_of_the_mean_size": 5.5, "mean_absolute_difference_in_changes_between_members_as_percent_of_their_mean_size": 6.7}, "RPBE against r²SCAN+rVV10": {"on_each_member's_sign": {"agree": 2, "disagree": 0}, "on_each_pair's_order": {"agree": 1, "disagree": 0}, "mean_difference": 0.805, "mean_absolute_difference_as_percent_of_the_mean_size": 21.1, "mean_absolute_difference_in_changes_between_members_as_percent_of_their_mean_size": 6.1}}}]}